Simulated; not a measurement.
{"material": "amorphous Si₆₄Al₂₀Zr₁₆ oxide", "family": "silicate glasses and oxynitrides", "design": {"base": "Si", "second": "Al", "second_percent": 20, "third": "Zr", "third_percent": 16, "fourth": null, "fourth_percent": 0, "nitrogen": 0}, "nominal_atomic_percent": {"Al": 6.9, "O": 65.52, "Si": 22.07, "Zr": 5.52}, "method": "One cell of this glass, which learned potentials quenched from the melt and DFT then relaxed. One cell's values scatter about the glass's. Springs kept the hot anions from pairing. So fast a quench leaves more disorder than a real glass has, and the composition may really crystallise or unmix. VASP then calculated the cells in r²SCAN+rVV10 at one k-point, without spin. A cell counts as relaxed if no force is over 0.15 eV/Å. A learned potential proposes how the ions follow a strain or a field, and directions in which it slides are pinned. That can leave one cell's modulus a fifth too high. The moduli are Voigt's averages, an upper bound. Neighbours are counted within 1.32 times the cation's usual distance to its three nearest anions, and their means are over the cations. The mean bond length averages each kind of bond's median. The formation energy is from the elements' crystals and molecules, whose runs had their own cutoff and k-meshes, with no correction. The electrons' responses are plain r²SCAN's. The spectrum is of independent electrons on a finer mesh, with the empty bands raised by HSE06's shift. Tauc's line is fitted where α is 30,000 to 200,000 per cm, and no gap is given where it ends well below the cells' lowest transitions. The index is at 633 nm, from ε∞ in a finite field, with that spectrum's dispersion.", "check_against_measurements": {"summary": "Against measurements on dense films and bulk glasses of oxides and oxynitrides, this method's mean error, and its root-mean-square error in a change, were: density 1% low and 5% (45 cases); Young's modulus 18% low and 21% (29 cases); index 1% high and 3% (34 cases); dielectric constant κ 3% low and 37% (76 cases); Tauc gap 13% low and 23% (31 cases, and 1 with no value). Over amorphous materials of all sorts, they were 1% high and 2% for 50 bond lengths, and 1% high and 13% for 53 coordination numbers. No formation energy or thermal conductivity was compared.", "properties": {"density": {"bar": "met", "least_change_taken_as_resolved": "12%"}, "Young's modulus": {"bar": "missed, with an error in a change of 21% (23% among films), against a bar of 11% and 64% for predicting no change", "least_change_taken_as_resolved": "26%"}, "refractive index": {"bar": "missed, with an error in a change of 4.1% among films, against a bar of 3.5% and 19% for predicting no change", "least_change_taken_as_resolved": "7%"}, "dielectric constant κ": {"bar": "missed, with an error in a change of 37% (45% among films), against a bar of 15% and 90% for predicting no change", "least_change_taken_as_resolved": "57%"}, "Tauc gap": {"bar": "missed, with an error in a change of 23%, against a bar of 9% and 39% for predicting no change", "least_change_taken_as_resolved": "26%"}, "mean bond length": {"bar": "missed, with an error in a change of 2.7% among films, against a bar of 2% and 22% for predicting no change", "least_change_taken_as_resolved": "4%"}, "mean coordination number": {"bar": "missed, with an error in a change of 13% (15% among films), against a bar of 10% and 69% for predicting no change", "least_change_taken_as_resolved": "17%"}}}, "atoms_in_the_cell": {"Al": 6, "O": 65, "Si": 22, "Zr": 6}, "density_g_per_cm3": 2.837, "youngs_modulus_gpa": 69.947, "mean_coordination": 4.206, "mean_bond_length_angstrom": 1.73, "formation_energy_ev_per_atom": -3.087, "static_dielectric_constant": 5.543, "refractive_index": 1.603, "tauc_gap_ev": 5.631, "bulk_modulus_gpa": 43.467, "shear_modulus_gpa": 28.392, "electronic_dielectric_constant": 2.527, "hse06_gap_between_levels_at_gamma_ev": 5.07, "failures": [], "structure_from_the_learned_potential": {"cubic_cell_side_angstrom": 11.149, "positions_angstrom": {"Al": [[2.357, 4.141, 4.513], [10.475, 8.894, 8.733], [6.214, 1.404, 3.893], [9.357, 8.23, 2.816], [4.518, 4.099, 3.032], [8.735, 3.015, 5.107]], "O": [[3.211, 5.828, 8.136], [6.464, 4.718, 6.164], [7.642, 0.55, 3.14], [7.496, 4.164, 0.001], [1.425, 3.189, 10.868], [1.409, 7.854, 4.18], [3.981, 8.276, 8.64], [6.833, 1.194, 0.743], [9.0, 2.27, 1.661], [8.963, 2.782, 6.809], [7.728, 2.42, 8.93], [7.683, 8.057, 2.757], [7.663, 10.149, 5.856], [2.634, 0.31, 1.16], [9.099, 8.518, 7.441], [3.295, 9.615, 4.077], [6.491, 8.844, 7.894], [10.877, 7.244, 8.987], [6.319, 6.142, 3.904], [5.604, 2.688, 2.833], [0.645, 6.268, 1.14], [8.031, 6.904, 5.686], [4.702, 2.545, 10.402], [0.838, 3.46, 8.151], [2.111, 8.653, 1.133], [8.228, 10.879, 8.28], [8.561, 6.339, 9.997], [0.393, 10.513, 0.373], [5.469, 1.444, 7.908], [9.324, 5.747, 7.643], [10.549, 1.999, 9.721], [9.761, 9.451, 3.999], [10.727, 4.171, 2.434], [5.052, 7.059, 6.584], [5.119, 0.253, 4.475], [2.555, 3.434, 6.133], [5.058, 4.711, 1.477], [7.169, 2.099, 5.224], [10.583, 4.698, 9.874], [10.371, 6.687, 3.304], [10.124, 8.501, 1.315], [5.739, 8.782, 4.261], [0.427, 1.784, 2.185], [10.122, 0.316, 6.346], [1.12, 10.095, 5.512], [9.076, 5.815, 1.308], [4.612, 6.401, 10.393], [9.035, 10.828, 1.12], [4.489, 9.652, 6.4], [9.629, 9.546, 10.055], [5.055, 7.52, 2.092], [0.367, 10.09, 8.041], [10.694, 7.106, 5.863], [1.064, 5.267, 4.572], [2.117, 7.114, 10.215], [2.815, 3.341, 2.925], [8.46, 4.594, 4.498], [6.595, 6.502, 0.619], [2.999, 2.17, 8.476], [3.207, 6.229, 1.296], [1.093, 10.21, 2.908], [4.003, 4.834, 4.574], [1.308, 1.188, 6.823], [5.079, 3.843, 8.079], [9.846, 2.118, 4.094]], "Si": [[10.269, 2.626, 2.589], [2.005, 7.082, 0.69], [4.705, 9.891, 4.8], [9.903, 5.99, 9.172], [7.893, 5.736, 0.183], [7.315, 5.586, 5.042], [8.134, 0.879, 1.588], [4.985, 8.477, 7.389], [0.304, 3.341, 9.694], [0.374, 6.698, 4.547], [0.499, 10.945, 6.704], [1.92, 2.57, 7.354], [10.072, 9.805, 0.398], [1.62, 10.176, 1.366], [7.777, 9.644, 7.387], [6.211, 7.661, 3.197], [9.298, 7.024, 6.659], [3.468, 6.885, 9.353], [10.527, 5.699, 1.931], [1.721, 9.446, 4.177], [4.906, 6.351, 0.898], [4.537, 2.426, 8.794]], "Zr": [[6.081, 3.024, 0.604], [9.285, 1.421, 8.322], [8.979, 10.997, 4.698], [4.396, 5.236, 6.658], [6.786, 2.826, 7.261], [2.069, 2.206, 1.301]]}}, "structure_relaxed_by_dft": {"cubic_cell_side_angstrom": 11.148, "positions_angstrom": {"Al": [[2.357, 4.135, 4.518], [10.464, 8.889, 8.728], [6.221, 1.413, 3.892], [9.357, 8.229, 2.828], [4.524, 4.111, 3.042], [8.752, 3.014, 5.099]], "O": [[3.203, 5.818, 8.132], [6.465, 4.72, 6.168], [7.64, 0.562, 3.137], [7.51, 4.16, 0.0], [1.434, 3.206, 10.881], [1.409, 7.86, 4.183], [3.964, 8.275, 8.635], [6.818, 1.203, 0.744], [9.025, 2.248, 1.641], [8.984, 2.774, 6.797], [7.754, 2.449, 8.931], [7.685, 8.046, 2.77], [7.647, 10.138, 5.859], [2.636, 0.3, 1.14], [9.091, 8.515, 7.445], [3.294, 9.631, 4.075], [6.486, 8.841, 7.916], [10.881, 7.24, 8.976], [6.309, 6.135, 3.898], [5.621, 2.708, 2.847], [0.641, 6.268, 1.147], [8.027, 6.902, 5.685], [4.687, 2.546, 10.413], [0.855, 3.478, 8.172], [2.104, 8.653, 1.124], [8.229, 10.886, 8.281], [8.561, 6.346, 9.992], [0.374, 10.511, 0.366], [5.494, 1.443, 7.92], [9.323, 5.738, 7.642], [10.558, 1.997, 9.733], [9.771, 9.451, 4.006], [10.721, 4.169, 2.438], [5.06, 7.057, 6.588], [5.128, 0.258, 4.47], [2.546, 3.423, 6.129], [5.059, 4.718, 1.48], [7.183, 2.096, 5.222], [10.576, 4.7, 9.89], [10.365, 6.687, 3.312], [10.125, 8.497, 1.326], [5.729, 8.773, 4.267], [0.466, 1.789, 2.172], [10.107, 0.305, 6.339], [1.124, 10.107, 5.506], [9.071, 5.821, 1.31], [4.604, 6.403, 10.386], [9.01, 10.808, 1.114], [4.497, 9.658, 6.403], [9.614, 9.52, 10.055], [5.056, 7.526, 2.081], [0.356, 10.08, 8.034], [10.691, 7.116, 5.866], [1.071, 5.273, 4.58], [2.103, 7.11, 10.211], [2.828, 3.347, 2.935], [8.455, 4.589, 4.488], [6.592, 6.501, 0.606], [3.006, 2.149, 8.463], [3.204, 6.229, 1.294], [1.087, 10.212, 2.898], [4.004, 4.835, 4.586], [1.269, 1.2, 6.836], [5.079, 3.836, 8.084], [9.859, 2.116, 4.083]], "Si": [[10.292, 2.614, 2.573], [1.997, 7.081, 0.689], [4.707, 9.896, 4.801], [9.906, 5.988, 9.171], [7.895, 5.737, 0.18], [7.312, 5.584, 5.039], [8.127, 0.876, 1.578], [4.984, 8.476, 7.392], [0.308, 3.348, 9.711], [0.372, 6.703, 4.55], [0.488, 10.943, 6.7], [1.915, 2.571, 7.361], [10.058, 9.793, 0.397], [1.61, 10.178, 1.353], [7.769, 9.644, 7.397], [6.204, 7.659, 3.197], [9.293, 7.022, 6.662], [3.454, 6.882, 9.347], [10.521, 5.696, 1.935], [1.72, 9.454, 4.169], [4.903, 6.353, 0.89], [4.539, 2.418, 8.801]], "Zr": [[6.079, 3.038, 0.609], [9.3, 1.424, 8.318], [8.962, 10.992, 4.701], [4.399, 5.233, 6.663], [6.799, 2.825, 7.256], [2.121, 2.205, 1.29]]}}, "run_times": ["melt and quench on the learned potential PET-MAD-S 1.6 (with VASP's single points, to correct its pressure), 6 runs (99 to 101 atoms): 4,527 to 10,462 s each on 4 vCPUs (AMD EPYC).", "r²SCAN+rVV10 relaxation in VASP, 6 runs (99 to 101 atoms): 376 to 581 s each on 16 vCPUs (AMD EPYC, Intel Xeon).", "r²SCAN response to a field in VASP, 4 runs (99 to 101 atoms): 885 to 2,174 s each on 16 vCPUs (AMD EPYC, Intel Xeon).", "r²SCAN response to a field in VASP (again, by damped steps, as the Born charges had missed their sum rule), 2 runs (99 to 101 atoms): 2,501 to 3,018 s each on 16 vCPUs (AMD EPYC).", "r²SCAN+rVV10 force constants in VASP, 4 runs (99 to 101 atoms): 463 to 2,223 s each on 16 vCPUs (AMD EPYC, Intel Xeon).", "r²SCAN+rVV10 elastic constants in VASP, 4 runs (99 to 101 atoms): 698 to 1,278 s each on 16 vCPUs (AMD EPYC, Intel Xeon).", "HSE06 levels in VASP, 4 runs (99 to 101 atoms): 152 to 417 s each on 16 vCPUs (AMD EPYC).", "r²SCAN optical spectrum in VASP, 4 runs (99 to 101 atoms): 502 to 948 s each on 16 vCPUs (AMD EPYC, Intel Xeon).", "r²SCAN+rVV10 elastic constants in VASP, with no result, 2 runs: 1,291 to 1,308 s each on 16 vCPUs (AMD EPYC)."]}